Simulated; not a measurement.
{"formula": "ZrZn22", "space_group": "Fd-3m", "property": "Bader charges", "method": {"name": "r²SCAN, with Bader's analysis of the density", "program": "our DFT code", "known_error": "In our tests on over 100 crystals, our DFT code's and VASP's mean charges of an element differed by 0.01 e in the median, and by about 0.3 e at most, in perchlorates, where our DFT code's match a calculation with all the electrons."}, "notes": ["Sites are numbered by element in the order of the structure's list, and are given only where an element's atoms differ by 0.05 e or more.", "A Bader charge is not an oxidation state: in a salt it's usually smaller, and in an alloy it also counts how the atoms share the space.", "Our own script averages the atoms' charges, and gives any maximum of the density on a bond between two like atoms of a non-metal or metalloid to those atoms.", "Electrons between the atoms, as in an electride, count as an atom's unless the density has a maximum there."], "structure": {"origin_choice": 2, "cell": {"a": 13.916}, "sites": [["Zr", "8a", 0.125, 0.125, 0.125], ["Zn", "16c", 0, 0, 0], ["Zn", "16d", 0.5, 0.5, 0.5], ["Zn", "48f", 0.4856, 0.125, 0.125], ["Zn", "96g", 0.0616, 0.0616, 0.3194]], "relaxed_in": "r²SCAN", "starting_structure": "a measured one from the Crystallography Open Database"}, "values": {"mean_charges_e": {"Zr": 1.36, "Zn": -0.06}, "charges_of_unlike_sites_e": {"Zn1": -0.04, "Zn2": -0.11, "Zn3": -0.07, "Zn4": -0.05}, "mean_basin_volumes_Å3": {"Zr": 15.3, "Zn": 14.6}}, "ground_state": {"method": "r²SCAN", "program": "our DFT code", "energy_above_hull_meV_per_atom": 7, "magnetic_order": "none"}, "run_times": {"this_property": ["Our DFT code, r²SCAN single point with Bader charges (46 atoms, 5×5×5 k-mesh): 41 s on 16 vCPUs (AMD EPYC)."]}}